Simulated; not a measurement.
{"formula": "TiVWCo9", "space_group": "R3m", "property": "magnetic ground state among collinear orders", "method": {"name": "r²SCAN", "program": "dft", "known_error": "On metals of V to Ni other than oxides and halides in our tests, it told rightly whether a magnet has a net moment or is an antiferromagnet in 82 of 96, made strong magnets' net moments 14% too large on average, and gave moments to 13 of 22 that have no magnetic order. Its competing phases and elements may have used any of our builds. Put on one zero, their energies agreed within 0.13 meV per atom in nine of ten, but about one magnetic run in fifty ended in another state."}, "notes": ["The moments are spins alone, and a site's is that within a sphere whose radius is about 0.4 of its atom's shortest bond.", "A label such as Co1 counts that element's sites, in the structure's order.", "The values with spin–orbit coupling rest on a further run, with no atom moved and the spins started along c. All the others leave it out.", "Moments that are too large can reverse the polarisation's sign, as they do in iron.", "r²SCAN puts the magnetic metals Cr, Fe and Co too low in energy beside many of their compounds, so one that has been made can seem unstable, most of all where that element is among its competing phases.", "In our tests r²SCAN made most magnetic metals' net moments too large, a few by over half. A weak moment can be several times too large, and even a large one may not be real."], "caution": "Some of these results are doubtful; see the notes after them.", "structure": {"cell": {"a": 5.035, "c": 18.378}, "sites": [["Ti", "3a", 0, 0, 0], ["V", "3a", 0, 0, 0.2179], ["W", "3a", 0, 0, 0.7803], ["Co", "9b", 0.1608, 0.8392, 0.5552], ["Co", "9b", 0.1653, 0.8347, 0.3322], ["Co", "9b", 0.1714, 0.8286, 0.1113]], "relaxed_in": "r²SCAN", "starting_structure": "a calculated one, made by putting other elements into a structure from the Materials Project or the Crystallography Open Database and relaxing it with the learned potential PET-OMat"}, "values": {"magnetic_order": "ferrimagnetic", "kind_of_order_is_decided_in_this_method": true, "net_moment_μB_per_formula_unit": 5.75, "magnetisation_T": 0.5, "site_moments_μB": {"Ti": -0.51, "V": -1.13, "W": -0.35, "Co1": 0.95, "Co2": 1.18, "Co3": 0.88}, "spin_polarisation_at_fermi_level_percent": -87, "with_spin_orbit": {"sizes_of_spin_moments_μB": {"Ti": 0.51, "V": 1.13, "W": 0.34, "Co": {"from": 0.88, "to": 1.17}}, "net_spin_moment_μB_per_formula_unit": 5.79}, "without_it_on_the_same_k_points": {"sizes_of_spin_moments_μB": {"Ti": 0.51, "V": 1.14, "W": 0.35, "Co": {"from": 0.88, "to": 1.17}}, "net_spin_moment_μB_per_formula_unit": 5.77}, "list_of_orders": [{"order": "the ground state's order (spins opposed in all of the Co3–V pairs at 2.46 Å and none of the Co1–Co2 pairs at 2.48 Å)", "energy_meV_per_magnetic_atom": 0}, {"order": "spins opposed in all of the Co3–V pairs at 2.46 Å and all of the Co1–Co2 pairs at 2.48 Å (0.2 μB on Ti and 0.4 μB on V)", "energy_meV_per_magnetic_atom": 25}, {"order": "no moments", "energy_meV_per_magnetic_atom": 54}]}, "ground_state": {"method": "r²SCAN", "program": "dft", "energy_above_hull_meV_per_atom": 79}, "notes_on_the_results": {"notes": ["By their coarse meshes of k-points, the list's energies can be several meV off.", "The polarisation is averaged over about 0.1 eV, and is negative since it favours the minority spin.", "Spins are parallel out to 2.45 Å, and opposed in all of the Co3–V pairs at 2.46 Å and in none of the Co1–Co3 pairs at 2.47 Å.", "This is the lowest state found from 76 collinear starts. The list's distances and energies, per V or Co atom, are from rougher runs with fewer k-points, on the structure relaxed from parallel spins. Some spins of a parallel start turned over by themselves, so there is no relaxed parallel state to compare with."]}}